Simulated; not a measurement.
{"formula": "BaMgF4", "space_group": "Cmc2_1", "property": "electric field gradients and quadrupole couplings", "method": {"name": "r²SCAN", "program": "dft", "known_error": "In our tests on 74 crystals, 83 quadrupole couplings of various elements lay typically 10% from the measured ones, and within 25% four times in five, though small ones can be far off."}, "notes": ["The gradients are for atoms at rest. Vzz is the tensor's principal value of largest size. A coupling is the size of eQVzz/h, for the isotope's tabulated quadrupole moment Q (Stone, IAEA, INDC(NDS)-0833, 2021). A site's number counts its element's sites in the structure's order.", "The remaining notes are on the crystal's structure and ground state.", "The gap of a halide in r²SCAN is typically 25 to 35% too narrow, by our tests."], "structure": {"cell": {"a": 4.126, "b": 14.478, "c": 5.817}, "sites": [["Ba", "4a", 0, 0.1479, 0], ["Mg", "4a", 0, 0.4141, 0.0365], ["F", "4a", 0, 0.079, 0.5452], ["F", "4a", 0, 0.3039, 0.2337], ["F", "4a", 0, 0.333, 0.7719], ["F", "4a", 0, 0.4754, 0.3462]], "relaxed_in": "r²SCAN", "starting_structure": "a measured one from the Crystallography Open Database"}, "values": {"sites": {"Ba": {"Vzz_1e21_V_per_m2": 13.2, "asymmetry": 0.21, "isotope": "137Ba", "quadrupole_coupling_size_MHz": 75.2, "highest_NQR_line_MHz": 37.9}, "Mg": {"Vzz_1e21_V_per_m2": 1.2, "asymmetry": 0.46, "Vzz_axis": "along a (towards a neighbouring F)", "isotope": "25Mg", "quadrupole_coupling_size_MHz": 5.78, "highest_NQR_line_MHz": 1.67}, "F1": {"Vzz_1e21_V_per_m2": 4.04, "asymmetry": 0.22}, "F2": {"Vzz_1e21_V_per_m2": 1.54, "asymmetry": 0.11}, "F3": {"Vzz_1e21_V_per_m2": 1.93, "asymmetry": 0.33}, "F4": {"Vzz_1e21_V_per_m2": 3.54, "asymmetry": 0.27}}}, "ground_state": {"method": "r²SCAN", "program": "dft", "energy_above_hull_meV_per_atom": 4, "magnetic_order": "none"}, "run_times": {"this_property": ["r²SCAN single point with electric field gradients (12 atoms, 216 k-points): 10 s on 4 vCPUs (AMD EPYC)."]}}